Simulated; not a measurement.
{"series": "A molecule breaks one of a surface atom's bonds (the etchant: H₂O; the proton's relay: none; the atom's end groups: Cl; the atom's bonds to the solid: 3; the kind of bond: an end group's)", "what_changes": "the surface and its site", "about": "These values are gathered from the members' own records, and the series may have further members that aren't given here. A pair of members is compared in the methods that have both. The methods disagree on it if two put it in opposite orders, each by more than any stated margin, and it's otherwise too close to tell if one is within that margin. Signs are counted likewise. A percentage is null where the mean size is within the margin. Agreement between methods doesn't show that they're right.", "quantities": [{"quantity": "the barrier from the lowest earlier minimum on the surface to the saddle, in eV", "methods_and_checks": ["Plane-wave PAW DFT on slabs in VASP 6.6.1, with no zero-point terms. A learned potential proposed the structures, r²SCAN+rVV10 converged them, and any other method is a single point on those. Where 17 saddles from the same search were set against experiments, mostly for small molecules on silicon and metals, r²SCAN+rVV10's energy from the gas was off by 0.38 eV on average (70% of their mean size), and too low in 16. Against seven measured activation energies of eliminations from silanes, halodisilanes and germanes in the gas, r²SCAN+rVV10 with zero-point terms was off by 0.18 eV on average (8%), and missed our mark on the changes between like reactions (0.28 eV off, or about 100% of their mean size). On those molecules ωB97M-V (7%) and CCSD(T) (5%) met our marks. The highest step of one atom's removal didn't predict the measured activation energies of eight whole etches of Si and SiO₂, and missed our mark. Three of those, all by halogens or their atoms, had a stage for which no path to a stable product was found, and the other five were off by 0.8 eV on average (about 80%). These checks, and any counts of repeated searches, are from calculations in our DFT code, another code. The quickest 26 of 28 steps that were searched afresh in both codes had the same sort of outcome, though in one a search found only a part of the path. Their r²SCAN+rVV10 barriers and other energies differed by a mean 0.018 eV (under 2%), and by at most 0.05 eV but for two reaction energies (0.13 and 0.28 eV), whose searches probably found different products. The other 2 weren't compared. RPBE has no dispersion term, so can put a state that dispersion binds, as it does a large adsorbed molecule, far too high. The methods' agreement is therefore also counted without it. A value “on a cluster” is a hybrid's on the slab, corrected to the named method on a cluster that is cut from it, and so isn't independent of that hybrid's."], "members": [{"member": "Ge(100)-(2×1), with one Cl on each dimer atom; site 1; (*Ge)₂(*GeCl)GeCl; bond to Cl", "r²SCAN+rVV10": 0.87, "CCSD(T) on a cluster": 0.97, "HSE06-D3(BJ)": 0.89, "rev-vdW-DF2": 0.82, "RPBE": 0.98, "ωB97M-V on a cluster": 0.94}, {"member": "Ge(111), with one Cl on each top Ge atom; site 1; (*Ge)₃GeCl; bond to Cl", "r²SCAN+rVV10": 0.84, "CCSD(T) on a cluster": 1.08, "HSE06-D3(BJ)": 0.99, "rev-vdW-DF2": 0.78, "RPBE": 1.36, "ωB97M-V on a cluster": 1.0}, {"member": "Si(100)-(2×1), with one Cl on each dimer atom; site 1; (*Si)₂(*SiCl)SiCl; bond to Cl", "r²SCAN+rVV10": 0.84, "CCSD(T) on a cluster": 0.93, "HSE06-D3(BJ)": 0.84, "rev-vdW-DF2": 0.76, "RPBE": 0.94, "ωB97M-V on a cluster": 0.84}, {"member": "Si(111), with one Cl on each top Si atom; site 1; (*Si)₃SiCl; bond to Cl", "r²SCAN+rVV10": 1.09, "CCSD(T) on a cluster": 1.29, "HSE06-D3(BJ)": 1.17, "rev-vdW-DF2": 1.01, "RPBE": 1.69, "ωB97M-V on a cluster": 1.18}, {"member": "α-cristobalite SiO₂(101) with 4.9 single silanols per nm²; site 1; (*O)₃SiCl; bond to Cl", "note": "Its own record lists a doubt.", "r²SCAN+rVV10": 1.03, "CCSD(T) on a cluster": 1.23, "HSE06-D3(BJ)": 1.13, "rev-vdW-DF2": 1.02, "RPBE": 1.26, "ωB97M-V on a cluster": 1.11}, {"member": "β-Si₃N₄(0001) with 6.0 Cl and 6.0 NH per nm²; site 1; (*N)₂(*NH)SiCl; bond to Cl", "note": "Its own record lists a doubt.", "r²SCAN+rVV10": 1.3, "CCSD(T) on a cluster": 1.52, "HSE06-D3(BJ)": 1.42, "rev-vdW-DF2": 1.25, "RPBE": 1.79, "ωB97M-V on a cluster": 1.41}, {"member": "β-Si₃N₄(0001) with 6.0 NH₂ and 6.0 NH per nm²; site 1; (*N)₂(*NH)SiCl; bond to Cl", "note": "Its own record lists a doubt. A proton is held on the way by the surface's own N, so the surface helps this path as a base or a relay would. ", "r²SCAN+rVV10": 1.43, "HSE06-D3(BJ)": 1.46, "rev-vdW-DF2": 1.35, "RPBE": 1.79}], "agreement": {"margin": 0.03, "all methods but CCSD(T) on a cluster and RPBE and ωB97M-V on a cluster": {"on_each_member's_sign": {"agree": 7, "disagree": 0}, "on_each_pair's_order": {"agree": 17, "disagree": 1, "too_close_to_tell": 3}}, "all methods": {"on_each_member's_sign": {"agree": 7, "disagree": 0}, "on_each_pair's_order": {"agree": 15, "disagree": 2, "too_close_to_tell": 4}}, "HSE06-D3(BJ) against r²SCAN+rVV10": {"on_each_member's_sign": {"agree": 7, "disagree": 0}, "on_each_pair's_order": {"agree": 18, "disagree": 0, "too_close_to_tell": 3}, "mean_difference": 0.0714, "mean_absolute_difference_as_percent_of_the_mean_size": 6.8, "mean_absolute_difference_in_changes_between_members_as_percent_of_their_mean_size": 24.7}, "rev-vdW-DF2 against r²SCAN+rVV10": {"on_each_member's_sign": {"agree": 7, "disagree": 0}, "on_each_pair's_order": {"agree": 17, "disagree": 0, "too_close_to_tell": 4}, "mean_difference": -0.0586, "mean_absolute_difference_as_percent_of_the_mean_size": 5.5, "mean_absolute_difference_in_changes_between_members_as_percent_of_their_mean_size": 10.3}, "RPBE against r²SCAN+rVV10": {"on_each_member's_sign": {"agree": 7, "disagree": 0}, "on_each_pair's_order": {"agree": 16, "disagree": 1, "too_close_to_tell": 4}, "mean_difference": 0.344, "mean_absolute_difference_as_percent_of_the_mean_size": 32.6, "mean_absolute_difference_in_changes_between_members_as_percent_of_their_mean_size": 88.7}, "CCSD(T) on a cluster against r²SCAN+rVV10": {"on_each_member's_sign": {"agree": 6, "disagree": 0}, "on_each_pair's_order": {"agree": 12, "disagree": 0, "too_close_to_tell": 3}, "mean_difference": 0.175, "mean_absolute_difference_as_percent_of_the_mean_size": 17.6, "mean_absolute_difference_in_changes_between_members_as_percent_of_their_mean_size": 34.6}, "ωB97M-V on a cluster against r²SCAN+rVV10": {"on_each_member's_sign": {"agree": 6, "disagree": 0}, "on_each_pair's_order": {"agree": 12, "disagree": 0, "too_close_to_tell": 3}, "mean_difference": 0.085, "mean_absolute_difference_as_percent_of_the_mean_size": 8.5, "mean_absolute_difference_in_changes_between_members_as_percent_of_their_mean_size": 29.0}}}, {"quantity": "the largest rise on the whole way from the reactants to the products, any desorption included, in eV", "methods_and_checks": ["Plane-wave PAW DFT on slabs in VASP 6.6.1, with no zero-point terms. A learned potential proposed the structures, r²SCAN+rVV10 converged them, and any other method is a single point on those. Where 17 saddles from the same search were set against experiments, mostly for small molecules on silicon and metals, r²SCAN+rVV10's energy from the gas was off by 0.38 eV on average (70% of their mean size), and too low in 16. Against seven measured activation energies of eliminations from silanes, halodisilanes and germanes in the gas, r²SCAN+rVV10 with zero-point terms was off by 0.18 eV on average (8%), and missed our mark on the changes between like reactions (0.28 eV off, or about 100% of their mean size). On those molecules ωB97M-V (7%) and CCSD(T) (5%) met our marks. The highest step of one atom's removal didn't predict the measured activation energies of eight whole etches of Si and SiO₂, and missed our mark. Three of those, all by halogens or their atoms, had a stage for which no path to a stable product was found, and the other five were off by 0.8 eV on average (about 80%). These checks, and any counts of repeated searches, are from calculations in our DFT code, another code. The quickest 26 of 28 steps that were searched afresh in both codes had the same sort of outcome, though in one a search found only a part of the path. Their r²SCAN+rVV10 barriers and other energies differed by a mean 0.018 eV (under 2%), and by at most 0.05 eV but for two reaction energies (0.13 and 0.28 eV), whose searches probably found different products. The other 2 weren't compared. RPBE has no dispersion term, so can put a state that dispersion binds, as it does a large adsorbed molecule, far too high. The methods' agreement is therefore also counted without it. A value “on a cluster” is a hybrid's on the slab, corrected to the named method on a cluster that is cut from it, and so isn't independent of that hybrid's."], "members": [{"member": "Ge(100)-(2×1), with one Cl on each dimer atom; site 1; (*Ge)₂(*GeCl)GeCl; bond to Cl", "r²SCAN+rVV10": 1.14, "CCSD(T) on a cluster": 1.05, "HSE06-D3(BJ)": 1.15, "rev-vdW-DF2": 1.1, "RPBE": 1.04, "ωB97M-V on a cluster": 1.11}, {"member": "Ge(111), with one Cl on each top Ge atom; site 1; (*Ge)₃GeCl; bond to Cl", "r²SCAN+rVV10": 0.84, "CCSD(T) on a cluster": 1.08, "HSE06-D3(BJ)": 0.99, "rev-vdW-DF2": 0.78, "RPBE": 1.41, "ωB97M-V on a cluster": 1.0}, {"member": "Si(100)-(2×1), with one Cl on each dimer atom; site 1; (*Si)₂(*SiCl)SiCl; bond to Cl", "r²SCAN+rVV10": 0.84, "CCSD(T) on a cluster": 0.93, "HSE06-D3(BJ)": 0.84, "rev-vdW-DF2": 0.76, "RPBE": 1.25, "ωB97M-V on a cluster": 0.84}, {"member": "Si(111), with one Cl on each top Si atom; site 1; (*Si)₃SiCl; bond to Cl", "r²SCAN+rVV10": 1.09, "CCSD(T) on a cluster": 1.29, "HSE06-D3(BJ)": 1.17, "rev-vdW-DF2": 1.01, "RPBE": 1.74, "ωB97M-V on a cluster": 1.18}, {"member": "α-cristobalite SiO₂(101) with 4.9 single silanols per nm²; site 1; (*O)₃SiCl; bond to Cl", "note": "Its own record lists a doubt.", "r²SCAN+rVV10": 1.03, "CCSD(T) on a cluster": 1.23, "HSE06-D3(BJ)": 1.13, "rev-vdW-DF2": 1.02, "RPBE": 1.26, "ωB97M-V on a cluster": 1.11}, {"member": "β-Si₃N₄(0001) with 6.0 Cl and 6.0 NH per nm²; site 1; (*N)₂(*NH)SiCl; bond to Cl", "note": "Its own record lists a doubt.", "r²SCAN+rVV10": 1.3, "CCSD(T) on a cluster": 1.52, "HSE06-D3(BJ)": 1.42, "rev-vdW-DF2": 1.25, "RPBE": 1.84, "ωB97M-V on a cluster": 1.41}, {"member": "β-Si₃N₄(0001) with 6.0 NH₂ and 6.0 NH per nm²; site 1; (*N)₂(*NH)SiCl; bond to Cl", "note": "Its own record lists a doubt. A proton is held on the way by the surface's own N, so the surface helps this path as a base or a relay would. ", "r²SCAN+rVV10": 1.43, "HSE06-D3(BJ)": 1.46, "rev-vdW-DF2": 1.35, "RPBE": 1.79}], "agreement": {"margin": 0.03, "all methods but CCSD(T) on a cluster and RPBE and ωB97M-V on a cluster": {"on_each_member's_sign": {"agree": 7, "disagree": 0}, "on_each_pair's_order": {"agree": 17, "disagree": 0, "too_close_to_tell": 4}}, "all methods": {"on_each_member's_sign": {"agree": 7, "disagree": 0}, "on_each_pair's_order": {"agree": 12, "disagree": 6, "too_close_to_tell": 3}}, "HSE06-D3(BJ) against r²SCAN+rVV10": {"on_each_member's_sign": {"agree": 7, "disagree": 0}, "on_each_pair's_order": {"agree": 18, "disagree": 0, "too_close_to_tell": 3}, "mean_difference": 0.07, "mean_absolute_difference_as_percent_of_the_mean_size": 6.4, "mean_absolute_difference_in_changes_between_members_as_percent_of_their_mean_size": 26.4}, "rev-vdW-DF2 against r²SCAN+rVV10": {"on_each_member's_sign": {"agree": 7, "disagree": 0}, "on_each_pair's_order": {"agree": 19, "disagree": 0, "too_close_to_tell": 2}, "mean_difference": -0.0571, "mean_absolute_difference_as_percent_of_the_mean_size": 5.2, "mean_absolute_difference_in_changes_between_members_as_percent_of_their_mean_size": 11.4}, "RPBE against r²SCAN+rVV10": {"on_each_member's_sign": {"agree": 7, "disagree": 0}, "on_each_pair's_order": {"agree": 13, "disagree": 6, "too_close_to_tell": 2}, "mean_difference": 0.38, "mean_absolute_difference_as_percent_of_the_mean_size": 37.3, "mean_absolute_difference_in_changes_between_members_as_percent_of_their_mean_size": 111.1}, "CCSD(T) on a cluster against r²SCAN+rVV10": {"on_each_member's_sign": {"agree": 6, "disagree": 0}, "on_each_pair's_order": {"agree": 11, "disagree": 2, "too_close_to_tell": 2}, "mean_difference": 0.143, "mean_absolute_difference_as_percent_of_the_mean_size": 16.7, "mean_absolute_difference_in_changes_between_members_as_percent_of_their_mean_size": 62.6}, "ωB97M-V on a cluster against r²SCAN+rVV10": {"on_each_member's_sign": {"agree": 6, "disagree": 0}, "on_each_pair's_order": {"agree": 12, "disagree": 1, "too_close_to_tell": 2}, "mean_difference": 0.0683, "mean_absolute_difference_as_percent_of_the_mean_size": 7.5, "mean_absolute_difference_in_changes_between_members_as_percent_of_their_mean_size": 39.6}}}, {"quantity": "the saddle's energy from the gas, in eV", "methods_and_checks": ["Plane-wave PAW DFT on slabs in VASP 6.6.1, with no zero-point terms. A learned potential proposed the structures, r²SCAN+rVV10 converged them, and any other method is a single point on those. Where 17 saddles from the same search were set against experiments, mostly for small molecules on silicon and metals, r²SCAN+rVV10's energy from the gas was off by 0.38 eV on average (70% of their mean size), and too low in 16. Against seven measured activation energies of eliminations from silanes, halodisilanes and germanes in the gas, r²SCAN+rVV10 with zero-point terms was off by 0.18 eV on average (8%), and missed our mark on the changes between like reactions (0.28 eV off, or about 100% of their mean size). On those molecules ωB97M-V (7%) and CCSD(T) (5%) met our marks. The highest step of one atom's removal didn't predict the measured activation energies of eight whole etches of Si and SiO₂, and missed our mark. Three of those, all by halogens or their atoms, had a stage for which no path to a stable product was found, and the other five were off by 0.8 eV on average (about 80%). These checks, and any counts of repeated searches, are from calculations in our DFT code, another code. The quickest 26 of 28 steps that were searched afresh in both codes had the same sort of outcome, though in one a search found only a part of the path. Their r²SCAN+rVV10 barriers and other energies differed by a mean 0.018 eV (under 2%), and by at most 0.05 eV but for two reaction energies (0.13 and 0.28 eV), whose searches probably found different products. The other 2 weren't compared. RPBE has no dispersion term, so can put a state that dispersion binds, as it does a large adsorbed molecule, far too high. The methods' agreement is therefore also counted without it. A value “on a cluster” is a hybrid's on the slab, corrected to the named method on a cluster that is cut from it, and so isn't independent of that hybrid's."], "members": [{"member": "Ge(100)-(2×1), with one Cl on each dimer atom; site 1; (*Ge)₂(*GeCl)GeCl; bond to Cl", "r²SCAN+rVV10": 0.28, "CCSD(T) on a cluster": 0.48, "HSE06-D3(BJ)": 0.39, "rev-vdW-DF2": 0.28, "RPBE": 1.04, "ωB97M-V on a cluster": 0.41}, {"member": "Ge(111), with one Cl on each top Ge atom; site 1; (*Ge)₃GeCl; bond to Cl", "r²SCAN+rVV10": 0.7, "CCSD(T) on a cluster": 0.98, "HSE06-D3(BJ)": 0.87, "rev-vdW-DF2": 0.67, "RPBE": 1.41, "ωB97M-V on a cluster": 0.9}, {"member": "Si(100)-(2×1), with one Cl on each dimer atom; site 1; (*Si)₂(*SiCl)SiCl; bond to Cl", "r²SCAN+rVV10": 0.45, "CCSD(T) on a cluster": 0.64, "HSE06-D3(BJ)": 0.53, "rev-vdW-DF2": 0.42, "RPBE": 1.25, "ωB97M-V on a cluster": 0.51}, {"member": "Si(111), with one Cl on each top Si atom; site 1; (*Si)₃SiCl; bond to Cl", "r²SCAN+rVV10": 0.95, "CCSD(T) on a cluster": 1.19, "HSE06-D3(BJ)": 1.06, "rev-vdW-DF2": 0.9, "RPBE": 1.74, "ωB97M-V on a cluster": 1.08}, {"member": "α-cristobalite SiO₂(101) with 4.9 single silanols per nm²; site 1; (*O)₃SiCl; bond to Cl", "note": "Its own record lists a doubt.", "r²SCAN+rVV10": 0.28, "CCSD(T) on a cluster": 0.51, "HSE06-D3(BJ)": 0.4, "rev-vdW-DF2": 0.32, "RPBE": 0.86, "ωB97M-V on a cluster": 0.38}, {"member": "β-Si₃N₄(0001) with 6.0 Cl and 6.0 NH per nm²; site 1; (*N)₂(*NH)SiCl; bond to Cl", "note": "Its own record lists a doubt.", "r²SCAN+rVV10": 1.13, "CCSD(T) on a cluster": 1.37, "HSE06-D3(BJ)": 1.27, "rev-vdW-DF2": 1.1, "RPBE": 1.84, "ωB97M-V on a cluster": 1.26}, {"member": "β-Si₃N₄(0001) with 6.0 NH₂ and 6.0 NH per nm²; site 1; (*N)₂(*NH)SiCl; bond to Cl", "note": "Its own record lists a doubt. A proton is held on the way by the surface's own N, so the surface helps this path as a base or a relay would. ", "r²SCAN+rVV10": 0.88, "CCSD(T) on a cluster": 1.11, "HSE06-D3(BJ)": 0.98, "rev-vdW-DF2": 0.89, "RPBE": 1.73, "ωB97M-V on a cluster": 1.04}], "agreement": {"margin": 0.03, "all methods but CCSD(T) on a cluster and RPBE and ωB97M-V on a cluster": {"on_each_member's_sign": {"agree": 7, "disagree": 0}, "on_each_pair's_order": {"agree": 19, "disagree": 0, "too_close_to_tell": 2}}, "all methods": {"on_each_member's_sign": {"agree": 7, "disagree": 0}, "on_each_pair's_order": {"agree": 19, "disagree": 1, "too_close_to_tell": 1}}, "HSE06-D3(BJ) against r²SCAN+rVV10": {"on_each_member's_sign": {"agree": 7, "disagree": 0}, "on_each_pair's_order": {"agree": 20, "disagree": 0, "too_close_to_tell": 1}, "mean_difference": 0.119, "mean_absolute_difference_as_percent_of_the_mean_size": 17.8, "mean_absolute_difference_in_changes_between_members_as_percent_of_their_mean_size": 8.3}, "rev-vdW-DF2 against r²SCAN+rVV10": {"on_each_member's_sign": {"agree": 7, "disagree": 0}, "on_each_pair's_order": {"agree": 19, "disagree": 0, "too_close_to_tell": 2}, "mean_difference": -0.0129, "mean_absolute_difference_as_percent_of_the_mean_size": 4.1, "mean_absolute_difference_in_changes_between_members_as_percent_of_their_mean_size": 8.8}, "CCSD(T) on a cluster against r²SCAN+rVV10": {"on_each_member's_sign": {"agree": 7, "disagree": 0}, "on_each_pair's_order": {"agree": 20, "disagree": 0, "too_close_to_tell": 1}, "mean_difference": 0.23, "mean_absolute_difference_as_percent_of_the_mean_size": 34.5, "mean_absolute_difference_in_changes_between_members_as_percent_of_their_mean_size": 8.3}, "RPBE against r²SCAN+rVV10": {"on_each_member's_sign": {"agree": 7, "disagree": 0}, "on_each_pair's_order": {"agree": 19, "disagree": 0, "too_close_to_tell": 2}, "mean_difference": 0.743, "mean_absolute_difference_as_percent_of_the_mean_size": 111.3, "mean_absolute_difference_in_changes_between_members_as_percent_of_their_mean_size": 24.8}, "ωB97M-V on a cluster against r²SCAN+rVV10": {"on_each_member's_sign": {"agree": 7, "disagree": 0}, "on_each_pair's_order": {"agree": 20, "disagree": 0, "too_close_to_tell": 1}, "mean_difference": 0.13, "mean_absolute_difference_as_percent_of_the_mean_size": 19.5, "mean_absolute_difference_in_changes_between_members_as_percent_of_their_mean_size": 12.5}}}, {"quantity": "the adsorption energy, in eV", "methods_and_checks": ["Plane-wave PAW DFT on slabs in VASP 6.6.1, with no zero-point terms. A learned potential proposed the structures, r²SCAN+rVV10 converged them, and any other method is a single point on those. Where 17 saddles from the same search were set against experiments, mostly for small molecules on silicon and metals, r²SCAN+rVV10's energy from the gas was off by 0.38 eV on average (70% of their mean size), and too low in 16. Against seven measured activation energies of eliminations from silanes, halodisilanes and germanes in the gas, r²SCAN+rVV10 with zero-point terms was off by 0.18 eV on average (8%), and missed our mark on the changes between like reactions (0.28 eV off, or about 100% of their mean size). On those molecules ωB97M-V (7%) and CCSD(T) (5%) met our marks. The highest step of one atom's removal didn't predict the measured activation energies of eight whole etches of Si and SiO₂, and missed our mark. Three of those, all by halogens or their atoms, had a stage for which no path to a stable product was found, and the other five were off by 0.8 eV on average (about 80%). These checks, and any counts of repeated searches, are from calculations in our DFT code, another code. The quickest 26 of 28 steps that were searched afresh in both codes had the same sort of outcome, though in one a search found only a part of the path. Their r²SCAN+rVV10 barriers and other energies differed by a mean 0.018 eV (under 2%), and by at most 0.05 eV but for two reaction energies (0.13 and 0.28 eV), whose searches probably found different products. The other 2 weren't compared. RPBE has no dispersion term, so can put a state that dispersion binds, as it does a large adsorbed molecule, far too high. The methods' agreement is therefore also counted without it. A value “on a cluster” is a hybrid's on the slab, corrected to the named method on a cluster that is cut from it, and so isn't independent of that hybrid's."], "members": [{"member": "Ge(100)-(2×1), with one Cl on each dimer atom; site 1; (*Ge)₂(*GeCl)GeCl; bond to Cl", "r²SCAN+rVV10": -0.59, "CCSD(T) on a cluster": -0.49, "HSE06-D3(BJ)": -0.5, "rev-vdW-DF2": -0.54, "RPBE": 0.06, "ωB97M-V on a cluster": -0.53}, {"member": "Ge(111), with one Cl on each top Ge atom; site 1; (*Ge)₃GeCl; bond to Cl", "r²SCAN+rVV10": -0.14, "CCSD(T) on a cluster": -0.11, "HSE06-D3(BJ)": -0.12, "rev-vdW-DF2": -0.11, "RPBE": 0.05, "ωB97M-V on a cluster": -0.11}, {"member": "Si(100)-(2×1), with one Cl on each dimer atom; site 1; (*Si)₂(*SiCl)SiCl; bond to Cl", "r²SCAN+rVV10": -0.39, "CCSD(T) on a cluster": -0.29, "HSE06-D3(BJ)": -0.31, "rev-vdW-DF2": -0.34, "RPBE": 0.31, "ωB97M-V on a cluster": -0.33}, {"member": "Si(111), with one Cl on each top Si atom; site 1; (*Si)₃SiCl; bond to Cl", "r²SCAN+rVV10": -0.14, "CCSD(T) on a cluster": -0.1, "HSE06-D3(BJ)": -0.11, "rev-vdW-DF2": -0.11, "RPBE": 0.05, "ωB97M-V on a cluster": -0.11}, {"member": "α-cristobalite SiO₂(101) with 4.9 single silanols per nm²; site 1; (*O)₃SiCl; bond to Cl", "note": "Its own record lists a doubt.", "r²SCAN+rVV10": -0.75, "CCSD(T) on a cluster": -0.73, "HSE06-D3(BJ)": -0.73, "rev-vdW-DF2": -0.7, "RPBE": -0.4, "ωB97M-V on a cluster": -0.73}, {"member": "β-Si₃N₄(0001) with 6.0 Cl and 6.0 NH per nm²; site 1; (*N)₂(*NH)SiCl; bond to Cl", "note": "Its own record lists a doubt.", "r²SCAN+rVV10": -0.17, "CCSD(T) on a cluster": -0.16, "HSE06-D3(BJ)": -0.16, "rev-vdW-DF2": -0.15, "RPBE": 0.05, "ωB97M-V on a cluster": -0.15}, {"member": "β-Si₃N₄(0001) with 6.0 NH₂ and 6.0 NH per nm²; site 1; (*N)₂(*NH)SiCl; bond to Cl", "note": "Its own record lists a doubt.", "r²SCAN+rVV10": -0.55, "HSE06-D3(BJ)": -0.48, "rev-vdW-DF2": -0.46, "RPBE": -0.05}], "agreement": {"margin": 0.03, "all methods but CCSD(T) on a cluster and RPBE and ωB97M-V on a cluster": {"on_each_member's_sign": {"agree": 7, "disagree": 0}, "on_each_pair's_order": {"agree": 17, "disagree": 0, "too_close_to_tell": 4}}, "all methods": {"on_each_member's_sign": {"agree": 2, "disagree": 5}, "on_each_pair's_order": {"agree": 11, "disagree": 4, "too_close_to_tell": 6}}, "HSE06-D3(BJ) against r²SCAN+rVV10": {"on_each_member's_sign": {"agree": 7, "disagree": 0}, "on_each_pair's_order": {"agree": 17, "disagree": 0, "too_close_to_tell": 4}, "mean_difference": 0.0457, "mean_absolute_difference_as_percent_of_the_mean_size": 11.7, "mean_absolute_difference_in_changes_between_members_as_percent_of_their_mean_size": 13.2}, "rev-vdW-DF2 against r²SCAN+rVV10": {"on_each_member's_sign": {"agree": 7, "disagree": 0}, "on_each_pair's_order": {"agree": 18, "disagree": 0, "too_close_to_tell": 3}, "mean_difference": 0.0457, "mean_absolute_difference_as_percent_of_the_mean_size": 11.7, "mean_absolute_difference_in_changes_between_members_as_percent_of_their_mean_size": 8.7}, "RPBE against r²SCAN+rVV10": {"on_each_member's_sign": {"agree": 2, "disagree": 5}, "on_each_pair's_order": {"agree": 11, "disagree": 4, "too_close_to_tell": 6}, "mean_difference": 0.4, "mean_absolute_difference_as_percent_of_the_mean_size": 102.6, "mean_absolute_difference_in_changes_between_members_as_percent_of_their_mean_size": 87.8}, "CCSD(T) on a cluster against r²SCAN+rVV10": {"on_each_member's_sign": {"agree": 6, "disagree": 0}, "on_each_pair's_order": {"agree": 12, "disagree": 0, "too_close_to_tell": 3}, "mean_difference": 0.05, "mean_absolute_difference_as_percent_of_the_mean_size": 13.8, "mean_absolute_difference_in_changes_between_members_as_percent_of_their_mean_size": 15.2}, "ωB97M-V on a cluster against r²SCAN+rVV10": {"on_each_member's_sign": {"agree": 6, "disagree": 0}, "on_each_pair's_order": {"agree": 12, "disagree": 0, "too_close_to_tell": 3}, "mean_difference": 0.0367, "mean_absolute_difference_as_percent_of_the_mean_size": 10.1, "mean_absolute_difference_in_changes_between_members_as_percent_of_their_mean_size": 6.9}}}, {"quantity": "the reaction energy, in eV", "methods_and_checks": ["Plane-wave PAW DFT on slabs in VASP 6.6.1, with no zero-point terms. A learned potential proposed the structures, r²SCAN+rVV10 converged them, and any other method is a single point on those. Where 17 saddles from the same search were set against experiments, mostly for small molecules on silicon and metals, r²SCAN+rVV10's energy from the gas was off by 0.38 eV on average (70% of their mean size), and too low in 16. Against seven measured activation energies of eliminations from silanes, halodisilanes and germanes in the gas, r²SCAN+rVV10 with zero-point terms was off by 0.18 eV on average (8%), and missed our mark on the changes between like reactions (0.28 eV off, or about 100% of their mean size). On those molecules ωB97M-V (7%) and CCSD(T) (5%) met our marks. The highest step of one atom's removal didn't predict the measured activation energies of eight whole etches of Si and SiO₂, and missed our mark. Three of those, all by halogens or their atoms, had a stage for which no path to a stable product was found, and the other five were off by 0.8 eV on average (about 80%). These checks, and any counts of repeated searches, are from calculations in our DFT code, another code. The quickest 26 of 28 steps that were searched afresh in both codes had the same sort of outcome, though in one a search found only a part of the path. Their r²SCAN+rVV10 barriers and other energies differed by a mean 0.018 eV (under 2%), and by at most 0.05 eV but for two reaction energies (0.13 and 0.28 eV), whose searches probably found different products. The other 2 weren't compared. RPBE has no dispersion term, so can put a state that dispersion binds, as it does a large adsorbed molecule, far too high. The methods' agreement is therefore also counted without it. A value “on a cluster” is a hybrid's on the slab, corrected to the named method on a cluster that is cut from it, and so isn't independent of that hybrid's."], "members": [{"member": "Ge(100)-(2×1), with one Cl on each dimer atom; site 1; (*Ge)₂(*GeCl)GeCl; bond to Cl", "r²SCAN+rVV10": 0.55, "CCSD(T) on a cluster": 0.56, "HSE06-D3(BJ)": 0.65, "rev-vdW-DF2": 0.57, "RPBE": 0.48, "ωB97M-V on a cluster": 0.58}, {"member": "Ge(111), with one Cl on each top Ge atom; site 1; (*Ge)₃GeCl; bond to Cl", "r²SCAN+rVV10": 0.52, "CCSD(T) on a cluster": 0.54, "HSE06-D3(BJ)": 0.62, "rev-vdW-DF2": 0.52, "RPBE": 0.4, "ωB97M-V on a cluster": 0.57}, {"member": "Si(100)-(2×1), with one Cl on each dimer atom; site 1; (*Si)₂(*SiCl)SiCl; bond to Cl", "r²SCAN+rVV10": 0.14, "CCSD(T) on a cluster": 0.16, "HSE06-D3(BJ)": 0.24, "rev-vdW-DF2": 0.18, "RPBE": 0.09, "ωB97M-V on a cluster": 0.17}, {"member": "Si(111), with one Cl on each top Si atom; site 1; (*Si)₃SiCl; bond to Cl", "r²SCAN+rVV10": 0.1, "CCSD(T) on a cluster": 0.14, "HSE06-D3(BJ)": 0.21, "rev-vdW-DF2": 0.14, "RPBE": 0.02, "ωB97M-V on a cluster": 0.15}, {"member": "α-cristobalite SiO₂(101) with 4.9 single silanols per nm²; site 1; (*O)₃SiCl; bond to Cl", "note": "Its own record lists a doubt.", "r²SCAN+rVV10": -0.21, "CCSD(T) on a cluster": -0.2, "HSE06-D3(BJ)": -0.12, "rev-vdW-DF2": -0.18, "RPBE": -0.14, "ωB97M-V on a cluster": -0.17}, {"member": "β-Si₃N₄(0001) with 6.0 Cl and 6.0 NH per nm²; site 1; (*N)₂(*NH)SiCl; bond to Cl", "note": "Its own record lists a doubt.", "r²SCAN+rVV10": -0.24, "CCSD(T) on a cluster": -0.21, "HSE06-D3(BJ)": -0.11, "rev-vdW-DF2": -0.18, "RPBE": -0.25, "ωB97M-V on a cluster": -0.17}, {"member": "β-Si₃N₄(0001) with 6.0 NH₂ and 6.0 NH per nm²; site 1; (*N)₂(*NH)SiCl; bond to Cl", "note": "Its own record lists a doubt.", "r²SCAN+rVV10": -0.31, "CCSD(T) on a cluster": -0.29, "HSE06-D3(BJ)": -0.21, "rev-vdW-DF2": -0.27, "RPBE": -0.29, "ωB97M-V on a cluster": -0.24}], "agreement": {"margin": 0.03, "all methods but CCSD(T) on a cluster and RPBE and ωB97M-V on a cluster": {"on_each_member's_sign": {"agree": 7, "disagree": 0}, "on_each_pair's_order": {"agree": 18, "disagree": 0, "too_close_to_tell": 3}}, "all methods": {"on_each_member's_sign": {"agree": 6, "disagree": 0, "too_close_to_tell": 1}, "on_each_pair's_order": {"agree": 18, "disagree": 0, "too_close_to_tell": 3}}, "HSE06-D3(BJ) against r²SCAN+rVV10": {"on_each_member's_sign": {"agree": 7, "disagree": 0}, "on_each_pair's_order": {"agree": 18, "disagree": 0, "too_close_to_tell": 3}, "mean_difference": 0.104, "mean_absolute_difference_as_percent_of_the_mean_size": 35.3, "mean_absolute_difference_in_changes_between_members_as_percent_of_their_mean_size": 3.1}, "rev-vdW-DF2 against r²SCAN+rVV10": {"on_each_member's_sign": {"agree": 7, "disagree": 0}, "on_each_pair's_order": {"agree": 19, "disagree": 0, "too_close_to_tell": 2}, "mean_difference": 0.0329, "mean_absolute_difference_as_percent_of_the_mean_size": 11.1, "mean_absolute_difference_in_changes_between_members_as_percent_of_their_mean_size": 5.2}, "CCSD(T) on a cluster against r²SCAN+rVV10": {"on_each_member's_sign": {"agree": 7, "disagree": 0}, "on_each_pair's_order": {"agree": 18, "disagree": 0, "too_close_to_tell": 3}, "mean_difference": 0.0214, "mean_absolute_difference_as_percent_of_the_mean_size": 7.2, "mean_absolute_difference_in_changes_between_members_as_percent_of_their_mean_size": 2.9}, "RPBE against r²SCAN+rVV10": {"on_each_member's_sign": {"agree": 6, "disagree": 0, "too_close_to_tell": 1}, "on_each_pair's_order": {"agree": 19, "disagree": 0, "too_close_to_tell": 2}, "mean_difference": -0.0343, "mean_absolute_difference_as_percent_of_the_mean_size": 20.3, "mean_absolute_difference_in_changes_between_members_as_percent_of_their_mean_size": 18.7}, "ωB97M-V on a cluster against r²SCAN+rVV10": {"on_each_member's_sign": {"agree": 7, "disagree": 0}, "on_each_pair's_order": {"agree": 18, "disagree": 0, "too_close_to_tell": 3}, "mean_difference": 0.0486, "mean_absolute_difference_as_percent_of_the_mean_size": 16.4, "mean_absolute_difference_in_changes_between_members_as_percent_of_their_mean_size": 4.7}}}]}